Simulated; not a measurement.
{"formula": "Ag3RuCl2F6", "space_group": "C2/m", "property": "band gap", "method": {"name": "HSE06, without phonons or spin–orbit coupling", "program": "dft", "known_error": "In our one test on a magnet of a 4d or 5d metal HSE06's gap was about 2 eV wider than the measured one, and in 44 magnetic insulators of 3d metals it missed by 0.7 eV on average."}, "notes": ["Whether the gap is direct is judged in the zone of the magnetic cell, which is twice as large as the crystal's primitive cell and folds its bands.", "The remaining notes are on the crystal's structure and ground state.", "r²SCAN can choose the wrong magnetic order, or give one to a crystal that really has none."], "caution": "The crystal's structure or ground state is in some doubt; see the notes after the results.", "values": {"band_gap_eV": 0.97, "gap_type": "indirect", "least_direct_gap_eV": 1.1}, "structure": {"cell": {"a": 13.196, "b": 6.807, "c": 4.591, "beta": 90.65}, "sites": [["Ag", "2a", 0, 0, 0], ["Ag", "4f", 0.25, 0.25, 0.5], ["Ru", "2d", 0, 0.5, 0.5], ["Cl", "4i", 0.1834, 0, 0.1598], ["F", "4i", 0.3836, 0, 0.7328], ["F", "8j", 0.0626, 0.3013, 0.7239]], "relaxed_in": "r²SCAN", "starting_structure": "a calculated one from the Alexandria database"}, "ground_state": {"method": "r²SCAN", "program": "dft", "energy_above_hull_meV_per_atom": 0, "band_gap_eV": 0.43, "magnetic_order": "antiferromagnetic"}, "notes_on_the_results": {"notes": ["The remaining notes are on the crystal's structure and ground state.", "The ground state leaves out spin–orbit coupling, which is strong on Ru, and can change or remove the moments, and with them the order and any gap."]}, "run_times": {"this_property": ["HSE06 single point with band energies (24 atoms, 3×3×3 k-mesh, bands at 7 k-points, spin-polarised): 2.6 min on 16 vCPUs (Intel Xeon).", "PBEsol+U single point (24 atoms, 12 k-points, spin-polarised): 25 s on 4 vCPUs (Intel Xeon).", "HSE06 single point (24 atoms, 3×3×3 k-mesh, spin-polarised): 69 s on 16 vCPUs (Intel Xeon).", "Together these used 62 vCPU-minutes."]}}